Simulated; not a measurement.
{"formula": "CsAgHfTe3", "space_group": "P2_1/m", "property": "point defect", "of": {"defect": "N on Te's site", "site": ["Te", "2e", 0.5338, 0.25, 0.8705]}, "method": {"name": "r²SCAN+rVV10 supercell at one k-point, searched from several starting structures in PBEsol, corrected for its size, and set against HSE06's band edges", "program": "VASP 6.6.1, with our DFT code for the band edges and the permittivity, and pydefect 0.10.1 for the correction", "known_error": "Twenty-four acceptors' levels were 0.26 eV from measured ones on average, and mostly too deep; formation energies were 0.5 eV off for Schottky and Frenkel pairs, nearly all in halides, and a like calculation of neutral oxygen vacancies was 0.8 eV off."}, "notes": ["N₂ is taken as no richer than at 1000 K and 1 bar, and all else is at 0 K.", "Only the nearest neighbours are listed, so longer bonds may be left out.", "The remaining notes are on the crystal's structure and ground state.", "r²SCAN+rVV10 puts Cu's and Ag's filled d levels too high, so such a compound's gap is typically 0.6 to 1.1 eV too narrow, and can close.", "With spin–orbit coupling a gap in r²SCAN+rVV10 is usually too narrow, so it needn't be nearer the real one than the gap without."], "caution": "Some of these results are doubtful; see the notes after them.", "values": {"host_band_gap_eV": 0.77, "stable_charges": [0, -1], "transition_levels": [{"charges": "0/-1", "above_valence_band_eV": 0.03, "below_conduction_band_eV": 0.74, "kind": "shallow acceptor"}], "formation_energy_with_fermi_level_at_valence_band_top_eV": {"0": 1.13, "-1": 1.16}, "formation_energy_with_fermi_level_in_mid_gap_eV": 0.77, "growth_for_these_energies": {"favours_the_defect": "most", "chemical_potentials_from_elements_at_0_K_eV": {"N": -1.23, "Te": -0.01}, "in_equilibrium_with": ["solid Cs₂Ag₂HfTe₄ (structure by analogy)", "solid HfTe₅ from the Materials Project", "solid Hf₂N₂Te (structure by analogy)"]}}, "structure": {"cell": {"a": 9.495, "b": 4.231, "c": 10.968, "beta": 113.51}, "sites": [["Cs", "2e", 0.2496, 0.25, 0.2774], ["Ag", "2e", 0.0723, 0.25, 0.6004], ["Hf", "2e", 0.6935, 0.25, 0.1632], ["Te", "2e", 0.1119, 0.25, 0.8663], ["Te", "2e", 0.5338, 0.25, 0.8705], ["Te", "2e", 0.7472, 0.25, 0.4348]], "relaxed_in": "r²SCAN+rVV10", "starting_structure": "a calculated one, made by putting other elements into a structure from the Materials Project or the Crystallography Open Database and relaxing it with the learned potential PET-OMat"}, "ground_state": {"method": "r²SCAN+rVV10", "program": "our DFT code", "energy_above_hull_meV_per_atom": 0, "magnetic_order": "none"}, "notes_on_the_results": {"notes": ["Charges from +1 to −1 were calculated, in a supercell of 48 atoms whose images lie 11.3 Å apart. There, at one mean-value k-point, away from Γ, VASP relaxed twelve defect structures with PBEsol, and then, with r²SCAN+rVV10, the best at each charge that the defect held. A relaxation stops, often at its first step in the second functional, once it is predicted to gain under 4 meV more in the first or 8 meV in the second, and that gain is counted. One that runs out of steps may have up to 50 meV left. The size correction (after Kumagai and Oba) uses a static permittivity of 8 to 24 by axis, from our DFT code's perturbation theory with r²SCAN. That functional gives this crystal a direct gap of only 0.49 eV, so the permittivity is a rough one, from a coarse k-mesh that avoids the points of high symmetry. Of three sites it is on the one that is lowest at a charge of −1, by 0.68 and 2.23 eV in PBEsol. Its other charges were started only there, and on another site its levels may differ.", "Aligned by the mean electrostatic potential, HSE06's valence-band top lies 0.19 eV below r²SCAN+rVV10's, and its conduction-band bottom 0.15 eV above r²SCAN+rVV10's, whose gap is 0.43 eV with the supercell's settings. These values leave out spin–orbit coupling, which narrows the ground state's gap by 0.13 eV. Unless it is said below, a deep level stays put while those edges move, so its depth changes by that edge's shift.", "The level (0/−1) is shallow: no deeper state of its hole was found by a search that began in PBEsol, and a hydrogen-like model with a calculated band mass of 0.41 free-electron masses binds it by roughly 0.031 eV.", "At a charge of −1, it has 3 Hf at 2.07 Å, where Te had 3 Hf at 2.94 Å and 2 Cs at 3.74 Å (of which 2 Cs are now 4.46 to 4.48 Å away), and lies 0.9 Å off the site.", "With the Fermi level at the valence-band top, the formation energy is 2.66 eV at a charge of +1. By these runs that charge is never stable, and in a larger cell the defect may not keep it."]}, "run_times": {"this_property": ["Our DFT code, r²SCAN single point (12 atoms, 24 k-points): 13 s on 4 vCPUs (Intel Xeon).", "Our DFT code, r²SCAN single point (12 atoms, 120 k-points): 12 s on 16 vCPUs (Intel Xeon).", "Our DFT code, r²SCAN single point with band energies (12 atoms, 60 k-points, bands at 118 k-points): 37 s on 16 vCPUs (Intel Xeon).", "Our DFT code, r²SCAN single point with band energies, 2 runs (12 atoms): 26 s (48 k-points, bands at 4 k-points) and 41 s (60 k-points, bands at 21 k-points) on 4 vCPUs (Intel Xeon).", "Our DFT code, HSE06 single point, 2 runs (12 atoms, 48 k-points): 2.1 to 2.3 min each on 32 vCPUs (Intel Xeon).", "Our DFT code, r²SCAN DFPT permittivity and Born charges with their ground state (12 atoms, 30 k-points): 3.0 min on 16 vCPUs (AMD EPYC).", "Our DFT code, r²SCAN DFPT Γ-point phonons with their ground state (12 atoms, 30 k-points): 29 min on 16 vCPUs (Intel Xeon).", "pydefect, finite-size charge corrections, 11 runs: 2 to 5 s each on 4 vCPUs (Intel Xeon), summing to 30 s.", "Its runs, timed or not, include those on the perfect crystal, and any on an element, but not those behind its hull of competing phases."]}}